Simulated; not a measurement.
{"material": "amorphous Ge₅Se₆₃Te₃₂", "nominal_atomic_percent": {"Ge": 5.0, "Se": 63.0, "Te": 32.0}, "how_its_cells_were_made": "A learned potential (a NEP) cooled 6 melts of about 100 atoms (starting temperature 1200 K) at 0.7 K/ps, under 0.3 GPa, and another, PET-MAD, annealed them. VASP, in r²SCAN+rVV10 without spin, then relaxed each glass's atoms and volume at 0 K. The melts were cooled under a load, which was chosen to bring six trial glasses near their measured densities. So fast a quench leaves more disorder than a real glass has, and the composition may really crystallise or unmix.", "cell": "Number 6 of 6. One cell's values scatter about the glass's.", "atoms_in_the_cell": {"Ge": 5, "Se": 63, "Te": 32}, "structure": {"method": "A learned potential's quench, last relaxed in r²SCAN+rVV10 by our DFT code.", "cubic_cell_side_angstrom": 14.858, "positions_angstrom": {"Ge": [[7.75, 0.52, 14.25], [6.98, 8.22, 4.3], [9.57, 8.64, 6.92], [7.81, 2.67, 11.47], [12.68, 4.97, 13.67]], "Se": [[7.39, 7.77, 6.65], [8.63, 2.62, 13.73], [10.6, 6.09, 14.05], [8.51, 9.09, 10.06], [0.81, 14.14, 8.57], [5.69, 1.86, 10.95], [4.14, 7.95, 12.33], [5.37, 0.4, 14.35], [1.29, 5.53, 5.11], [13.42, 4.27, 0.97], [1.85, 11.73, 4.85], [13.74, 3.1, 7.48], [13.33, 11.2, 6.47], [8.83, 2.45, 5.91], [4.86, 9.85, 8.5], [4.29, 3.67, 1.37], [2.04, 1.42, 11.49], [2.36, 10.98, 12.54], [10.34, 1.59, 4.18], [5.68, 11.05, 11.62], [12.15, 9.68, 1.9], [8.78, 12.5, 1.17], [3.28, 13.56, 1.69], [10.3, 9.38, 4.78], [12.14, 13.42, 1.29], [0.13, 6.56, 3.35], [8.05, 5.02, 11.28], [5.88, 6.61, 2.84], [13.69, 0.35, 5.4], [1.42, 8.56, 9.94], [10.46, 14.79, 7.35], [8.78, 13.61, 12.97], [4.97, 3.09, 5.27], [9.53, 10.53, 8.42], [8.54, 0.01, 1.58], [4.24, 0.4, 3.08], [7.63, 5.49, 9.02], [0.46, 9.21, 0.44], [11.08, 7.27, 8.08], [2.15, 4.85, 8.07], [9.43, 1.53, 10.09], [7.4, 7.95, 14.42], [2.24, 10.62, 0.09], [6.71, 11.73, 0.42], [2.0, 3.99, 1.54], [9.43, 7.61, 3.45], [4.59, 10.39, 6.21], [1.42, 9.49, 4.37], [9.98, 2.92, 2.34], [10.4, 7.39, 12.08], [8.0, 10.57, 11.79], [14.01, 6.63, 12.58], [12.52, 14.07, 8.25], [4.46, 8.49, 4.9], [5.52, 14.25, 6.54], [14.85, 8.24, 8.07], [5.54, 10.97, 2.42], [3.99, 13.7, 9.31], [7.42, 10.54, 3.74], [1.69, 0.02, 13.38], [12.52, 3.02, 12.33], [13.67, 4.71, 9.18], [0.26, 1.12, 10.04]], "Te": [[7.26, 4.08, 4.76], [13.48, 10.61, 10.38], [5.21, 2.64, 7.78], [5.55, 13.71, 11.16], [1.23, 0.18, 6.23], [9.38, 13.01, 5.83], [9.85, 9.37, 0.64], [7.53, 5.88, 1.1], [11.09, 9.71, 13.02], [14.84, 1.34, 14.78], [2.67, 10.82, 9.37], [1.04, 13.08, 2.83], [4.92, 8.81, 14.6], [12.02, 12.95, 10.53], [6.39, 14.43, 4.11], [11.42, 4.18, 10.31], [4.98, 5.24, 8.72], [1.81, 6.61, 1.34], [12.6, 4.42, 5.61], [12.92, 12.88, 4.52], [0.27, 12.36, 11.96], [8.52, 13.98, 10.37], [13.72, 9.22, 4.95], [7.21, 12.47, 7.43], [13.22, 11.24, 0.24], [3.16, 5.75, 13.27], [12.36, 0.26, 14.28], [1.02, 5.21, 11.63], [11.42, 5.07, 2.37], [10.27, 4.99, 7.02], [2.09, 7.1, 7.02], [4.73, 2.82, 13.78]]}}, "density": {"method": "The volume that VASP's r²SCAN+rVV10 gave after the learned potential's quench.", "known_error": "It was about 4% under the measured density in 32 chalcogenide glasses and films.", "g_per_cm3": 4.77}, "thermal_conductivity": {"method": "Calculated by the harmonic theory of Allen and Feldman, in r²SCAN+rVV10 without spin, by our plane-wave PAW DFT code. That relaxed the cell's atoms again at its volume, to 0.003 eV/Å, and found its force constants by perturbation theory, at 300 eV and Γ. They were interpolated to 4×4×4 wavevectors. The long-ranged forces of the Born charges are left out in this cell, where the filled and empty levels at that k-point, which may be a defect's, lie within 0.5 eV, and the levels there are smeared by 0.05 eV. A mode's diffusivity sums its couplings to the others by the heat flux, and we gave that sum's delta function a Gaussian's standard deviation of 0.3 meV, which is four spacings of the lower half of the modes. The modes have Bose–Einstein statistics, and the structure is frozen at every temperature. Anharmonicity, the long free paths of sound waves, any electrons' heat and a film's interfaces are left out.", "known_error": "It usually reads low, and it failed its check on changes. For about 35 chalcogenide glasses and films at room temperature, it gave a median of about 0.75 of the measured value, and 0.6 to 1.15 for eight in ten. Most bulk selenides read about 0.7, as did Ge₂Sb₂Te₅, the best-measured film, while one laboratory's films and two Te-rich glasses mostly read high. It followed the changes among bulk Ge–Ga–Se glasses, but among like tellurides it did worse than assuming none. Other temperatures are unchecked, and many such glasses soften or crystallise below 600 K.", "cautions": ["Some of these results are doubtful; see the notes after them."], "at_300_k_w_per_m_k": 0.136, "along_x_y_and_z_at_300_k_w_per_m_k": [0.135, 0.126, 0.148], "by_temperature_w_per_m_k": {"100 K": 0.129, "150 K": 0.133, "200 K": 0.135, "250 K": 0.136, "300 K": 0.136, "400 K": 0.137, "500 K": 0.137, "600 K": 0.137}, "notes_on_the_results": {"cautions": ["In this cell, some interpolated modes away from Γ are imaginary, and are left out."]}}, "run_times": ["r²SCAN+rVV10 relaxation, perturbation theory and Allen–Feldman sums in our DFT code (100 atoms): 3,151 s on 16 vCPUs (AMD EPYC)."]}